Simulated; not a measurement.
{"formula": "V2CSe2", "space_group": "P-3m1", "property": "optical response and colour of a metal", "method": {"name": "r²SCAN+rVV10", "program": "dft", "known_error": "In our tests on 21 metals, its reflectance near 633 nm missed the measured one by 4 percentage points in the median, but by 19 to 28 in copper, TiN and AuAl₂, and in an earlier test by 38 in VN."}, "notes": ["The spectrum is that of independent particles, without local fields or spin–orbit coupling. The free electrons' damping isn't calculated, but taken as 0.1 eV. The transitions between bands are smeared by 0.1 eV, and their lifetimes, which would smooth peaks and dips, are left out.", "A reflectance is a flat surface's at normal incidence, and the colour is that of its mirror reflection in daylight. They and ε are means over polarisations. The film is free-standing and has that mean ε, and the sunlight is AM1.5G. The sphere is far smaller than the wavelength, and a value for a range is a mean over photon energy. The dip is the lowest clear local minimum from 390 to 750 nm, and its place is only rough.", "The lowest plasmon is taken as the first energy at which ε₁ rises through zero with an ε₂ under 2, or under 5 if that zero is sharp. The strongest peak of energy loss can lie far higher."], "caution": "The crystal's structure or ground state is in some doubt; see the notes after the results.", "structure": {"cell": {"a": 3.118, "c": 8.848}, "sites": [["V", "2d", "1/3", "2/3", 0.119], ["C", "1a", 0, 0, 0], ["Se", "2d", "1/3", "2/3", 0.6872]], "relaxed_in": "r²SCAN+rVV10", "starting_structure": "a guess, made by putting other elements into a known structure and scaling its cell"}, "values": {"unscreened_plasma_energy_of_free_electrons_eV": 1.89, "least_unscreened_plasma_energy_over_polarisations_eV": 0.58, "polarisation_of_plasmon_and_onset": "across c", "lowest_plasmon_eV": 7.85, "interband_onset_eV": null, "reflectance_percent": {"450 nm": 47, "550 nm": 47, "633 nm": 45, "650 nm": 45}, "permittivity_at_633_nm": {"ε1": 12, "ε2": 16}, "dip_in_reflectance": {"wavelength_nm": 400, "reflectance_percent": 43}, "interband_ε2": {"0.5 eV": 41, "0.75 eV": 23, "1 eV": 22, "1.25 eV": 15, "1.5 eV": 13, "2 eV": 16, "3 eV": 15, "5 eV": 7.0}, "colour_CIELAB": {"L*": 74, "a*": -3, "b*": 0, "C*": 3}, "sunlight_absorbed_by_an_opaque_piece_percent": 52, "daylight_through_a_10_nm_film_percent": 23, "width_of_hyperbolic_range_eV": 0.0, "absorption_of_a_small_sphere_in_water_um2_per_um3": {"400 to 700 nm": 11, "700 to 1350 nm": 4.9}, "mean_interband_ε2_from_800_to_2500_nm": 21}, "ground_state": {"method": "r²SCAN+rVV10", "program": "dft", "energy_above_hull_meV_per_atom": 104, "magnetic_order": "antiferromagnetic", "kind_of_order_is_decided_in_this_method": false}, "notes_on_the_results": {"notes": ["The free electrons' plasma energy is 1.89 eV (2.3 across c and 0.6 along c). The plasmon is given for light polarised across c, where the crystal conducts best. That polarisation's ε₁ first rises through zero at 0.81 eV, but with an ε₂ of 29 that is too damped to count as a plasmon. The lowest zero that is sharp, or has little loss, is the plasmon at 7.85 eV. By axis, the lowest plasmons are: 7.85 eV (a zero at 0.81 eV is too damped) across c and none under 8 eV (a zero at 3.95 eV is too damped) along c.", "Up to 8 eV, the mean ε₂ of the transitions between bands has a local peak of 21 at 2.4 eV. For light polarised across c, the ε₂ of the transitions between bands is already over 1 at 0.3 eV, the lowest energy that is looked at, so no onset is given. A clear window, in which it stays under 1 just above the plasmon, is looked for only where the plasmon lies under 5 eV.", "At 633 nm, depending on the polarisation, it reflects 44% across c and 48% along c, a contrast of 4 points.", "The absorption of a small sphere of it in water has no strong, clear peak between 0.5 and 5 eV, but rises to 66 μm² per μm³ by 5 eV. The sphere's plasmon needs ε₁ near −3.5 and a small ε₂.", "From 4.87 eV to 6.62 eV, ε₁ is negative for one polarisation and positive for another, and that is the widest of several such stretches. But to count as hyperbolic it has to be larger in size than ε₂ in both, and no such range is 0.05 eV wide. Within that stretch it comes nearest at 5.95 eV, where ε is −2.9 + 6.0i across c and 3.7 + 7.8i along c.", "These are the figures of the magnetic order that is given, and can change much with that order. The plasma energy and colour can be far off if the moments are false. Local fields would change ε most for light polarised perpendicular to its layers. Its magnetic order, with its orbitals, has less symmetry than the structure, and so adds to any difference between polarisations. Domains, or warmth, would average that part out.", "The remaining notes are on the crystal's structure and ground state.", "The magnetic order is undecided, since the lowest states are too close to rank with confidence. DFT often gives a metal weak moments that the real one lacks, so this one's may not be real."]}, "run_times": {"this_property": ["r²SCAN+rVV10 single point with independent-particle optics (10 atoms, 768 k-points, 129 bands, k·p interpolation between the k-points, spin-polarised): 2.0 min on 16 vCPUs (Intel Xeon)."]}}